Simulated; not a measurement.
{"formula": "WB", "space_group": "Cmcm", "property": "lattice thermal conductivity", "of": {"temperature_K": 300}, "method": {"name": "the phonons' Boltzmann equation with three-phonon, four-phonon and isotope scattering but none by electrons, and wave-like tunnelling between branches, on forces from r²SCAN", "program": "The DFT code, phono3py 4.13 and FourPhonon 1.3, with our own scripts for the force constants", "known_error": "In our test on six metals, against the lattice's part in published calculations that have the electrons' scattering, three came within 15% and three were about 2 to 4 times too high, and four carbides and nitrides that we checked for their high values were 4 to 9 times too high."}, "notes": ["The conductivity is a mean over directions, for the perfect lattice as it is at 0 K, whether or not that survives to this temperature.", "The force constants were fitted to the forces in 128 randomly displaced supercells, without the long-range forces of Born charges, which need a gap.", "In r²SCAN the crystal has no gap, or one of under 0.1 eV. Heat that electrons carry, which is most of a good metal's, is left out, and so is their scattering of phonons. In our test, InAs, InSb and black phosphorus, whose calculated gaps are under 0.1 eV, came within 13% of their measured conductivities. Cu, TiC and θ-TaN came within 15% of the lattice's part in published calculations that have that scattering, but W was 4 times as high. Al was about 2 to 3.5 times as high as published even without it. TiN, HfN, TaC and NbC, which were checked for their high values, were 4 to 9 times as high as published lattice parts.", "The strongest bonds set the cubic forces' share, which says little of a loosely held atom.", "The carriers' medians are weighted by the heat that each mode carries, and that of the free path needn't be the product of the other two. These medians follow whichever modes still carry the heat, so more scattering can raise them.", "Branches are counted from the lowest at each wavevector.", "The phonons' mesh has 4,046 wavevectors, and a listed mode's share of the heat is that of all its equivalent wavevectors together. The modes nearest Γ also stand for the longer waves that the mesh misses, so their shares, and those of the lowest frequencies, depend on the mesh.", "The grains' walls are taken to scatter every phonon. The values by axis within one grain have the bulk crystal's tunnelling.", "The heat capacity and the diffusivity too are the vibrations' alone.", "The supercells' electrons are smeared by 0.2 eV, which weakens any anomaly that comes from the Fermi surface.", "Wavevectors q are in the reciprocal axes of the conventional cell. After ≡ comes the shortest equivalent one.", "The values leave out spin–orbit coupling.", "The remaining notes are on the crystal's structure and ground state.", "A real form can lie above another if it is made at high pressure or temperature. DFT can also misrank two forms, as r²SCAN puts rutile above anatase, and hcp Co above bcc."], "caution": "Some of these results are doubtful; see the notes after them.", "values": {"conductivity_W_per_m_K": 33, "conductivity_by_axis_W_per_m_K": {"a": 31, "b": 33, "c": 36}, "isotopically_pure_conductivity_W_per_m_K": 37, "conductivity_in_100_nm_grains_W_per_m_K": 18, "conductivity_by_axis_within_one_100_nm_grain_W_per_m_K": {"a": 16, "b": 18, "c": 20}, "frequency_below_which_heat_is_carried_in_100_nm_grains_cm-1": {"50%": 121, "90%": 176}, "percent_of_heat_by_the_lowest_three_branches_in_100_nm_grains": 77, "lattice_thermal_diffusivity_mm2_per_s": 11, "isochoric_heat_capacity_MJ_per_m3_K": 3.01, "heat_carriers": {"median_free_path_nm": 82, "median_speed_km_per_s": 2.9, "median_lifetime_ps": 29, "percent_of_heat_capacity_that_carries_half_the_heat": 2.9}, "frequency_below_which_heat_is_carried_cm-1": {"50%": 107, "90%": 168}, "percent_of_heat_by_frequency_cm-1": {"0 to 40": 7, "40 to 60": 7, "60 to 80": 12, "80 to 100": 17, "100 to 120": 18, "120 to 140": 15, "140 to 160": 11, "160 to 180": 8, "180 to 200": 4, "over 200": 1}, "percent_of_heat_by_branch": {"1": 26, "2": 22, "3": 35, "4": 3, "5": 7, "6": 5, "7 to 12": 1}, "modes_that_carry_the_most_heat": [{"branch": 3, "at": "q = (1/17, 1/7, 1/17)", "equivalent_wavevectors": 8, "frequency_cm-1": 68, "speed_km_per_s": 6.0, "lifetime_ps": 51, "percent_of_heat": 1.7}, {"branch": 3, "at": "q = (0, 1/7, 0)", "equivalent_wavevectors": 2, "frequency_cm-1": 34, "speed_km_per_s": 5.9, "lifetime_ps": 120, "percent_of_heat": 1.2}, {"branch": 3, "at": "q = (0, 1/7, 1/17)", "equivalent_wavevectors": 4, "frequency_cm-1": 54, "speed_km_per_s": 6.2, "lifetime_ps": 56, "percent_of_heat": 1.1}, {"branch": 3, "at": "q = (2/17, 1/7, 1/17)", "equivalent_wavevectors": 8, "frequency_cm-1": 93, "speed_km_per_s": 5.2, "lifetime_ps": 52, "percent_of_heat": 1.1}, {"branch": 3, "at": "q = (2/17, 1/7, 0)", "equivalent_wavevectors": 4, "frequency_cm-1": 84, "speed_km_per_s": 5.5, "lifetime_ps": 87, "percent_of_heat": 1.0}, {"branch": 3, "at": "q = (1/17, 2/7, 1/17)", "equivalent_wavevectors": 8, "frequency_cm-1": 89, "speed_km_per_s": 5.4, "lifetime_ps": 45, "percent_of_heat": 1.0}, {"branch": 3, "at": "q = (0, 0, 1/17)", "equivalent_wavevectors": 2, "frequency_cm-1": 39, "speed_km_per_s": 6.0, "lifetime_ps": 86, "percent_of_heat": 1.0}, {"branch": 3, "at": "q = (1/17, 1/7, 2/17)", "equivalent_wavevectors": 8, "frequency_cm-1": 93, "speed_km_per_s": 5.2, "lifetime_ps": 46, "percent_of_heat": 0.9}], "heat_capacity_weighted_anharmonic_linewidth_percent_of_frequency": 0.92, "cubic_forces_at_classical_thermal_displacements_percent_of_harmonic": 12, "four_phonon_percent_of_heat_carrying_phonons_scattering": 5, "tunnelling_percent_of_conductivity": 0}, "measured": ["Measured on WB (I41/amd): thermal conductivity 46.89 W/(m K)."], "structure": {"cell": {"a": 3.161, "b": 8.456, "c": 3.096}, "sites": [["W", "4c", 0, 0.1446, 0.25], ["B", "4c", 0, 0.4387, 0.25]], "relaxed_in": "r²SCAN", "starting_structure": "a calculated one from the Materials Project"}, "ground_state": {"method": "r²SCAN", "program": "dft", "energy_above_hull_meV_per_atom": 15, "magnetic_order": "none"}, "notes_on_the_results": {"notes": ["Its phonons live so long that scattering by electrons, which is left out, may well dominate. So the conductivity may be several times too high, and fall too fast with temperature.", "The conductivity would be 6% higher without four-phonon scattering, and 7% lower in the relaxation-time approximation.", "Our own correction for the longest sound waves, which phono3py's mesh samples poorly, gives 5% of the conductivity.", "By the fitted force constants, the lowest optical mode at Γ is 160 cm⁻¹, moving the atoms mostly along a, with 100% of its kinetic energy on W; and the lowest mode of the waves that double the cell, at q = (1, 0, 1/2) ≡ (0, 1, 1/2), is 108 cm⁻¹, with 99% of its kinetic energy on W.", "A separate calculation of its harmonic spectrum, by frozen waves, found no imaginary mode at its own wavevectors.", "The remaining notes are on the crystal's structure and ground state.", "The crystal lies 15 meV per atom above another structure of this formula, a measured one (COD 9008954) in space group I4_1/amd."]}, "run_times": {"this_property": ["Drawing of randomly displaced supercells: 1 s on 4 vCPUs (Intel Xeon).", "r²SCAN single point, 116 runs: from 6 s (20 atoms, 80 k-points) to 32 s (32 atoms, 168 k-points) on 16 vCPUs (AMD EPYC), summing to 23 min.", "r²SCAN single point, 16 runs (16 atoms): from 14 s to 17 s (both of those: 96 k-points) on 4 vCPUs (AMD EPYC), summing to 4.3 min.", "phono3py and FourPhonon, phonon Boltzmann transport with three-phonon scattering and randomly sampled four-phonon processes, after a fit of force constants to given forces (4 atoms, 4,046 three-phonon q-points): 7.1 min on 16 vCPUs (AMD EPYC).", "Together these used 8.4 vCPU-hours."]}}